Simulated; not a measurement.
{"material": "amorphous Hf₀.₆Mg₀.₄O₁.₃₇N₀.₁₅ on 4H-SiC", "family": "amorphous insulators on GaN and silicon carbide", "design": {"channel": "4H-SiC", "host": "Hf", "guest": "Mg", "share": 0.4, "nitrogen": 0.1}, "what": "one periodic stack of partly crystallised Hf₀.₆Mg₀.₄O₁.₃₇N₀.₁₅ and 4H-SiC(0001), with two interfaces", "formula": "Hf24Mg16C120H24N8O64Si120", "method": "Quenched from the melt with the learned potential PET-MAD, and partly relaxed in r²SCAN with the channel's inner planes held. The barriers use this stack's line-up, HSE06 edges for the channel, and dielectric-dependent PBE0 edges for the vibrating glass. The channel is two mirrored halves, whose backs are capped with hydrogen and face each other across a gap.", "check_against_measurements": {"summary": "Barriers for holes were compared with 18 photoemission values from three groups, mostly of simple oxides on GaN. A change of insulator within one group's values was 0.63 eV off, against 1.03 eV for predicting no change, but among the metal oxides alone it was hardly better than predicting no change. Barriers for electrons failed the same check (1.6 eV off, no better than no change), and oxynitrides, the interface's own dipole and the other properties are unchecked.", "properties": {"barrier for holes": {"bar": "missed, with an error in a change of 0.63 eV, where 0.5 was allowed and predicting no change gives 1.03", "least_change_taken_as_resolved": "0.65 eV"}}, "failed": {"barrier for electrons": "an error in a change of 1.63 eV, against a bar of 0.50 and 1.60 for predicting no change"}}, "known_limit": "Against 12 measured cases on GaN and SiC, ten of this method's conduction edges were within about 0.8 eV, as often high as low. MgO's was about 3 eV too low, and that of an oxide of Al and Ti 1.5 eV too high. So a change in the barrier for electrons between insulators was no better than predicting none.", "caveats": ["By our own rule, a cell is partly crystallised if its cations' strongest Bragg peak is over half a perfect crystal's. Glassy ones have 0.15 to 0.4 of it, and some lie between.", "The hybrid's gaps of these glasses can miss those of real films by about 2 eV either way. Silica's is 9.9 eV against a measured 8.9 (Afanas'ev and Stesmans, 2000), and MgO's barriers on GaN are 2.3 eV for holes and 0.1 for electrons, against a measured 1.2 and 2.8 (Supardan and colleagues, 2019)."], "against_photoemission": "This very pair wasn't compared. In the check's HfO₂ on 4H-SiC, the insulator's conduction edge over the channel's valence edge is 0.23 eV above one group's measured value, and the barrier for holes is 0.57 eV above one group's measured value. Nitrogen moves the valence edge, and this design may miss by another amount.", "quench_ps": 13.8, "partly_crystallised": true, "strongest_bragg_peak_of_the_cations": 0.551, "barriers_ev": {"electrons": 0.787, "holes": 1.5}, "r2scan_gap_at_one_k_point_ev": 2.837, "largest_force_left_ev_angstrom": 0.047, "structure_from_learned_potential": {"lattice_angstrom": [[9.228, 5.328, 0.0], [-9.228, 5.328, 0.0], [0.0, 0.0, 43.619]], "sites_fractional": [["Si", 0.0015, 0.5003, 0.6286], ["Si", 0.1668, 0.8345, 0.6285], ["Si", 0.0022, 0.0013, 0.6282], ["Si", 0.1714, 0.336, 0.6271], ["Si", 0.3366, 0.6722, 0.6299], ["Si", 0.3349, 0.1667, 0.6282], ["Si", 0.5016, 0.5042, 0.6274], ["Si", 0.6664, 0.835, 0.6299], ["Si", 0.5024, 0.0018, 0.6288], ["Si", 0.6676, 0.3367, 0.6281], ["Si", 0.8346, 0.6685, 0.6299], ["Si", 0.8372, 0.1696, 0.6274], ["C", 0.1677, 0.6678, 0.6147], ["C", 0.3351, 0.0004, 0.6144], ["C", 0.1695, 0.1678, 0.6138], ["C", 0.336, 0.5052, 0.614], ["C", 0.5018, 0.8366, 0.6143], ["C", 0.5009, 0.3352, 0.6141], ["C", 0.6689, 0.6698, 0.6143], ["C", 0.8342, 0.0013, 0.6147], ["C", 0.6683, 0.1692, 0.6145], ["C", 0.8346, 0.5011, 0.6147], ["C", 0.0011, 0.8339, 0.6138], ["C", 0.0025, 0.3351, 0.6135], ["Si", 0.1668, 0.6669, 0.571], ["Si", 0.3334, 0.9997, 0.5707], ["Si", 0.1671, 0.1665, 0.5705], ["Si", 0.3339, 0.5015, 0.5706], ["Si", 0.5001, 0.8337, 0.5709], ["Si", 0.5002, 0.3337, 0.5705], ["Si", 0.6673, 0.6676, 0.5709], ["Si", 0.8332, 0.9998, 0.5709], ["Si", 0.6668, 0.167, 0.5706], ["Si", 0.8335, 0.5004, 0.5709], ["Si", 1.0, 0.8331, 0.5707], ["Si", 0.0003, 0.3337, 0.5703], ["C", 0.1667, 0.5, 0.5562], ["C", 0.3333, 0.8333, 0.5562], ["C", 0.1667, 1.0, 0.5562], ["C", 0.3333, 0.3333, 0.5562], ["C", 0.5, 0.6667, 0.5562], ["C", 0.5, 0.1667, 0.5562], ["C", 0.6667, 0.5, 0.5562], ["C", 0.8333, 0.8333, 0.5562], ["C", 0.6667, 1.0, 0.5562], ["C", 0.8333, 0.3333, 0.5562], ["C", 0.0, 0.6667, 0.5562], ["C", 0.0, 0.1667, 0.5562], ["Si", 0.1667, 0.5, 0.5128], ["Si", 0.3333, 0.8333, 0.5128], ["Si", 0.1667, 1.0, 0.5128], ["Si", 0.3333, 0.3333, 0.5128], ["Si", 0.5, 0.6667, 0.5128], ["Si", 0.5, 0.1667, 0.5128], ["Si", 0.6667, 0.5, 0.5128], ["Si", 0.8333, 0.8333, 0.5128], ["Si", 0.6667, 1.0, 0.5128], ["Si", 0.8333, 0.3333, 0.5128], ["Si", 0.0, 0.6667, 0.5128], ["Si", 0.0, 0.1667, 0.5128], ["C", 0.1667, 0.6667, 0.4984], ["C", 0.3333, 0.0, 0.4984], ["C", 0.1667, 0.1667, 0.4984], ["C", 0.3333, 0.5, 0.4984], ["C", 0.5, 0.8333, 0.4984], ["C", 0.5, 0.3333, 0.4984], ["C", 0.6667, 0.6667, 0.4984], ["C", 0.8333, 0.0, 0.4984], ["C", 0.6667, 0.1667, 0.4984], ["C", 0.8333, 0.5, 0.4984], ["C", 0.0, 0.8333, 0.4984], ["C", 0.0, 0.3333, 0.4984], ["Si", 0.1667, 0.6667, 0.4551], ["Si", 0.3333, 0.0, 0.4551], ["Si", 0.1667, 0.1667, 0.4551], ["Si", 0.3333, 0.5, 0.4551], ["Si", 0.5, 0.8333, 0.4551], ["Si", 0.5, 0.3333, 0.4551], ["Si", 0.6667, 0.6667, 0.4551], ["Si", 0.8333, 0.0, 0.4551], ["Si", 0.6667, 0.1667, 0.4551], ["Si", 0.8333, 0.5, 0.4551], ["Si", 0.0, 0.8333, 0.4551], ["Si", 0.0, 0.3333, 0.4551], ["C", 1.0, 0.5, 0.4408], ["C", 0.1667, 0.8333, 0.4408], ["C", 0.0, 0.0, 0.4408], ["C", 0.1667, 0.3333, 0.4408], ["C", 0.3333, 0.6667, 0.4408], ["C", 0.3333, 0.1667, 0.4408], ["C", 0.5, 0.5, 0.4408], ["C", 0.6667, 0.8333, 0.4408], ["C", 0.5, 1.0, 0.4408], ["C", 0.6667, 0.3333, 0.4408], ["C", 0.8333, 0.6667, 0.4408], ["C", 0.8333, 0.1667, 0.4408], ["Si", 1.0, 0.5, 0.3974], ["Si", 0.1667, 0.8333, 0.3974], ["Si", 0.0, 0.0, 0.3974], ["Si", 0.1667, 0.3333, 0.3974], ["Si", 0.3333, 0.6667, 0.3974], ["Si", 0.3333, 0.1667, 0.3974], ["Si", 0.5, 0.5, 0.3974], ["Si", 0.6667, 0.8333, 0.3974], ["Si", 0.5, 1.0, 0.3974], ["Si", 0.6667, 0.3333, 0.3974], ["Si", 0.8333, 0.6667, 0.3974], ["Si", 0.8333, 0.1667, 0.3974], ["C", 0.1667, 0.6667, 0.3829], ["C", 0.3333, 0.0, 0.3829], ["C", 0.1667, 0.1667, 0.3829], ["C", 0.3333, 0.5, 0.3829], ["C", 0.5, 0.8333, 0.3829], ["C", 0.5, 0.3333, 0.3829], ["C", 0.6667, 0.6667, 0.3829], ["C", 0.8333, 0.0, 0.3829], ["C", 0.6667, 0.1667, 0.3829], ["C", 0.8333, 0.5, 0.3829], ["C", 0.0, 0.8333, 0.3829], ["C", 0.0, 0.3333, 0.3829], ["H", 0.1667, 0.6667, 0.3584], ["H", 0.3333, 0.0, 0.3584], ["H", 0.1667, 0.1667, 0.3584], ["H", 0.3333, 0.5, 0.3584], ["H", 0.5, 0.8333, 0.3584], ["H", 0.5, 0.3333, 0.3584], ["H", 0.6667, 0.6667, 0.3584], ["H", 0.8333, 0.0, 0.3584], ["H", 0.6667, 0.1667, 0.3584], ["H", 0.8333, 0.5, 0.3584], ["H", 0.0, 0.8333, 0.3584], ["H", 0.0, 0.3333, 0.3584], ["Si", 0.9966, 0.4978, 0.9994], ["Si", 0.1631, 0.8324, 0.9994], ["Si", 0.0006, 0.0041, 0.999], ["Si", 0.1653, 0.3348, 0.9986], ["Si", 0.3248, 0.6599, 0.9996], ["Si", 0.328, 0.1642, 0.0014], ["Si", 0.4974, 0.4982, 0.0009], ["Si", 0.6598, 0.8265, 0.9998], ["Si", 0.4945, 0.9959, 0.0001], ["Si", 0.6566, 0.3274, 0.0009], ["Si", 0.8341, 0.6702, 0.0], ["Si", 0.8286, 0.1691, 1.0], ["C", 0.1611, 0.665, 0.014], ["C", 0.3296, 0.9976, 0.0145], ["C", 0.1638, 0.1679, 0.0144], ["C", 0.3309, 0.4988, 0.0145], ["C", 0.4947, 0.8288, 0.0134], ["C", 0.4944, 0.3308, 0.0151], ["C", 0.6658, 0.6656, 0.0147], ["C", 0.8286, 0.999, 0.0124], ["C", 0.6614, 0.1634, 0.0146], ["C", 0.8288, 0.498, 0.0129], ["C", 0.9995, 0.8362, 0.014], ["C", 0.9971, 0.3326, 0.0139], ["Si", 0.1655, 0.6663, 0.0576], ["Si", 0.3325, 0.9993, 0.0579], ["Si", 0.166, 0.167, 0.0577], ["Si", 0.3327, 0.4997, 0.0576], ["Si", 0.4991, 0.8323, 0.0574], ["Si", 0.4989, 0.3329, 0.0582], ["Si", 0.6667, 0.6668, 0.0579], ["Si", 0.8327, 0.9999, 0.0571], ["Si", 0.6659, 0.166, 0.058], ["Si", 0.8328, 0.4998, 0.0573], ["Si", 0.0002, 0.8342, 0.0576], ["Si", 0.9997, 0.3333, 0.0575], ["C", 0.1667, 0.5, 0.072], ["C", 0.3333, 0.8333, 0.072], ["C", 0.1667, 1.0, 0.072], ["C", 0.3333, 0.3333, 0.072], ["C", 0.5, 0.6667, 0.072], ["C", 0.5, 0.1667, 0.072], ["C", 0.6667, 0.5, 0.072], ["C", 0.8333, 0.8333, 0.072], ["C", 0.6667, 1.0, 0.072], ["C", 0.8333, 0.3333, 0.072], ["C", 0.0, 0.6667, 0.072], ["C", 0.0, 0.1667, 0.072], ["Si", 0.1667, 0.5, 0.1154], ["Si", 0.3333, 0.8333, 0.1154], ["Si", 0.1667, 1.0, 0.1154], ["Si", 0.3333, 0.3333, 0.1154], ["Si", 0.5, 0.6667, 0.1154], ["Si", 0.5, 0.1667, 0.1154], ["Si", 0.6667, 0.5, 0.1154], ["Si", 0.8333, 0.8333, 0.1154], ["Si", 0.6667, 1.0, 0.1154], ["Si", 0.8333, 0.3333, 0.1154], ["Si", 0.0, 0.6667, 0.1154], ["Si", 0.0, 0.1667, 0.1154], ["C", 0.1667, 0.6667, 0.1299], ["C", 0.3333, 0.0, 0.1299], ["C", 0.1667, 0.1667, 0.1299], ["C", 0.3333, 0.5, 0.1299], ["C", 0.5, 0.8333, 0.1299], ["C", 0.5, 0.3333, 0.1299], ["C", 0.6667, 0.6667, 0.1299], ["C", 0.8333, 0.0, 0.1299], ["C", 0.6667, 0.1667, 0.1299], ["C", 0.8333, 0.5, 0.1299], ["C", 0.0, 0.8333, 0.1299], ["C", 0.0, 0.3333, 0.1299], ["Si", 0.1667, 0.6667, 0.1732], ["Si", 0.3333, 0.0, 0.1732], ["Si", 0.1667, 0.1667, 0.1732], ["Si", 0.3333, 0.5, 0.1732], ["Si", 0.5, 0.8333, 0.1732], ["Si", 0.5, 0.3333, 0.1732], ["Si", 0.6667, 0.6667, 0.1732], ["Si", 0.8333, 0.0, 0.1732], ["Si", 0.6667, 0.1667, 0.1732], ["Si", 0.8333, 0.5, 0.1732], ["Si", 0.0, 0.8333, 0.1732], ["Si", 0.0, 0.3333, 0.1732], ["C", 1.0, 0.5, 0.1875], ["C", 0.1667, 0.8333, 0.1875], ["C", 0.0, 0.0, 0.1875], ["C", 0.1667, 0.3333, 0.1875], ["C", 0.3333, 0.6667, 0.1875], ["C", 0.3333, 0.1667, 0.1875], ["C", 0.5, 0.5, 0.1875], ["C", 0.6667, 0.8333, 0.1875], ["C", 0.5, 1.0, 0.1875], ["C", 0.6667, 0.3333, 0.1875], ["C", 0.8333, 0.6667, 0.1875], ["C", 0.8333, 0.1667, 0.1875], ["Si", 1.0, 0.5, 0.2309], ["Si", 0.1667, 0.8333, 0.2309], ["Si", 0.0, 0.0, 0.2309], ["Si", 0.1667, 0.3333, 0.2309], ["Si", 0.3333, 0.6667, 0.2309], ["Si", 0.3333, 0.1667, 0.2309], ["Si", 0.5, 0.5, 0.2309], ["Si", 0.6667, 0.8333, 0.2309], ["Si", 0.5, 1.0, 0.2309], ["Si", 0.6667, 0.3333, 0.2309], ["Si", 0.8333, 0.6667, 0.2309], ["Si", 0.8333, 0.1667, 0.2309], ["C", 0.1667, 0.6667, 0.2454], ["C", 0.3333, 0.0, 0.2454], ["C", 0.1667, 0.1667, 0.2454], ["C", 0.3333, 0.5, 0.2454], ["C", 0.5, 0.8333, 0.2454], ["C", 0.5, 0.3333, 0.2454], ["C", 0.6667, 0.6667, 0.2454], ["C", 0.8333, 0.0, 0.2454], ["C", 0.6667, 0.1667, 0.2454], ["C", 0.8333, 0.5, 0.2454], ["C", 0.0, 0.8333, 0.2454], ["C", 0.0, 0.3333, 0.2454], ["H", 0.1667, 0.6667, 0.2699], ["H", 0.3333, 0.0, 0.2699], ["H", 0.1667, 0.1667, 0.2699], ["H", 0.3333, 0.5, 0.2699], ["H", 0.5, 0.8333, 0.2699], ["H", 0.5, 0.3333, 0.2699], ["H", 0.6667, 0.6667, 0.2699], ["H", 0.8333, 0.0, 0.2699], ["H", 0.6667, 0.1667, 0.2699], ["H", 0.8333, 0.5, 0.2699], ["H", 0.0, 0.8333, 0.2699], ["H", 0.0, 0.3333, 0.2699], ["O", 0.8412, 0.1834, 0.6659], ["N", 0.146, 0.9013, 0.8377], ["O", 0.213, 0.4923, 0.7811], ["O", 0.1733, 0.337, 0.6643], ["O", 0.8451, 0.6874, 0.9621], ["N", 0.9578, 0.4146, 0.8986], ["Mg", 0.8397, 0.5138, 0.6972], ["Hf", 0.4722, 0.3829, 0.8698], ["O", 0.0295, 0.6865, 0.7182], ["O", 0.5922, 0.8341, 0.8563], ["O", 0.5352, 0.6925, 0.7275], ["N", 0.0082, 0.0168, 0.9589], ["Hf", 0.4603, 0.1296, 0.9316], ["O", 0.0608, 0.6506, 0.7808], ["N", 0.1695, 0.3424, 0.9597], ["N", 0.6538, 0.9807, 0.7894], ["O", 0.6439, 0.1957, 0.9085], ["Hf", 0.824, 0.999, 0.9397], ["O", 0.8399, 0.7167, 0.8528], ["Mg", 0.7883, 0.8725, 0.8667], ["Mg", 0.3319, 0.8112, 0.937], ["O", 0.2869, 0.6608, 0.9037], ["O", 0.5023, 0.502, 0.6655], ["Hf", 0.1523, 0.4846, 0.9282], ["Mg", 0.2327, 0.8184, 0.8721], ["Hf", 0.3101, 0.0551, 0.812], ["O", 0.3028, 0.6488, 0.9625], ["Mg", 0.3427, 0.5339, 0.7431], ["O", 0.653, 0.8285, 0.6671], ["O", 0.7468, 0.5022, 0.9151], ["Hf", 0.8601, 0.1322, 0.8054], ["O", 0.6514, 0.38, 0.8559], ["O", 0.8249, 0.7736, 0.7885], ["O", 0.0174, 0.1632, 0.7202], ["O", 0.4799, 0.9883, 0.9624], ["O", 0.3478, 0.1661, 0.6661], ["O", 0.1292, 0.9382, 0.7783], ["O", 0.34, 0.6883, 0.6673], ["O", 0.8299, 0.8214, 0.7246], ["Mg", 0.3351, 0.0017, 0.6919], ["Mg", 0.4164, 0.6489, 0.8718], ["Hf", 0.6841, 0.1798, 0.6946], ["O", 0.3242, 0.1587, 0.9633], ["O", 0.9911, 0.4863, 0.9609], ["Mg", 0.1255, 0.5537, 0.8163], ["O", 0.4182, 0.5017, 0.8424], ["Hf", 0.9708, 0.7518, 0.8123], ["O", 0.1629, 0.3269, 0.8991], ["O", 0.3983, 0.2634, 0.9093], ["O", 0.6624, 0.3348, 0.6673], ["O", 0.105, 0.3523, 0.8333], ["Hf", 0.48, 0.3455, 0.6941], ["Hf", 0.8081, 0.3567, 0.9324], ["N", 0.8359, 0.6705, 0.6689], ["Mg", 0.0179, 0.4577, 0.7565], ["Hf", 0.8671, 0.566, 0.8739], ["O", 0.8554, 0.3416, 0.7163], ["Hf", 0.6796, 0.6507, 0.7575], ["O", 0.9401, 0.0617, 0.8451], ["O", 0.2997, 0.7085, 0.8397], ["O", 0.8837, 0.3115, 0.7854], ["O", 0.0384, 0.7222, 0.8977], ["O", 0.9718, 0.0883, 0.7748], ["Hf", 0.4901, 0.8758, 0.8241], ["O", 0.6592, 0.8158, 0.9611], ["Hf", 0.017, 0.843, 0.9302], ["O", 0.0052, 0.9966, 0.6654], ["Mg", 0.8287, 0.0006, 0.7387], ["O", 0.1603, 0.8318, 0.9612], ["Mg", 0.6577, 0.6736, 0.6911], ["O", 0.333, 0.3058, 0.7272], ["N", 0.6402, 0.4904, 0.7228], ["O", 0.663, 0.0194, 0.7225], ["Mg", 0.1681, 0.6583, 0.6896], ["O", 0.1068, 0.0229, 0.9039], ["Hf", 0.0331, 0.3233, 0.6947], ["O", 0.3152, 0.2109, 0.8457], ["O", 0.7989, 0.2199, 0.8431], ["O", 0.8511, 0.0864, 0.8999], ["O", 0.462, 0.0308, 0.8415], ["O", 0.5117, 0.5035, 0.9639], ["Mg", 0.5035, 0.8226, 0.6967], ["O", 0.5367, 0.1813, 0.7846], ["Hf", 0.5323, 0.0206, 0.7588], ["Mg", 0.1155, 0.0516, 0.8595], ["O", 0.3542, 0.8963, 0.7854], ["O", 0.9434, 0.5511, 0.8326], ["O", 0.6376, 0.3051, 0.9635], ["O", 0.004, 0.495, 0.6667], ["O", 0.8195, 0.1732, 0.9613], ["Hf", 0.2879, 0.3904, 0.8081], ["O", 0.1695, 0.838, 0.667], ["O", 0.5102, 0.0115, 0.6675], ["O", 0.3458, 0.956, 0.9071], ["O", 0.5149, 0.1775, 0.7212], ["N", 0.2984, 0.2226, 0.7853], ["Hf", 0.6556, 0.6208, 0.9326], ["O", 0.1587, 0.5001, 0.7205], ["O", 0.4715, 0.5088, 0.7754], ["O", 0.5256, 0.5667, 0.8968], ["O", 0.3586, 0.8647, 0.7248], ["Hf", 0.1982, 0.2051, 0.9318], ["Mg", 0.6252, 0.1793, 0.8645], ["Hf", 0.9846, 0.8425, 0.6937], ["O", 0.1748, 0.9806, 0.7215], ["Hf", 0.9726, 0.2582, 0.8712], ["O", 0.8134, 0.8188, 0.9132], ["Mg", 0.7663, 0.3756, 0.8097], ["Hf", 0.1492, 0.1217, 0.7504], ["O", 0.6937, 0.4772, 0.7828], ["Hf", 0.1765, 0.8144, 0.7513], ["Hf", 0.5086, 0.3347, 0.7621]]}, "structure_after_r2scan": {"lattice_angstrom": [[9.228, 5.328, 0.0], [-9.228, 5.328, 0.0], [0.0, 0.0, 43.619]], "sites_fractional": [["Si", 0.0028, 0.4994, 0.6286], ["Si", 0.1683, 0.834, 0.6284], ["Si", 0.0033, 0.0005, 0.6282], ["Si", 0.1719, 0.335, 0.627], ["Si", 0.3378, 0.6713, 0.6297], ["Si", 0.3361, 0.1661, 0.6282], ["Si", 0.5024, 0.5031, 0.6274], ["Si", 0.6672, 0.8334, 0.6297], ["Si", 0.5038, 0.0007, 0.6286], ["Si", 0.6689, 0.3357, 0.6281], ["Si", 0.8362, 0.6677, 0.63], ["Si", 0.8383, 0.1686, 0.6275], ["C", 0.1687, 0.6673, 0.6146], ["C", 0.3364, 0.9999, 0.6144], ["C", 0.1704, 0.1671, 0.6138], ["C", 0.3368, 0.5041, 0.614], ["C", 0.503, 0.8356, 0.6142], ["C", 0.502, 0.3345, 0.6141], ["C", 0.6698, 0.6686, 0.6143], ["C", 0.8351, 0.0004, 0.6147], ["C", 0.6695, 0.1685, 0.6145], ["C", 0.8358, 0.5003, 0.6146], ["C", 0.0024, 0.8336, 0.6138], ["C", 0.0034, 0.3342, 0.6134], ["Si", 0.1669, 0.6667, 0.571], ["Si", 0.3336, 0.9996, 0.5708], ["Si", 0.1673, 0.1664, 0.5706], ["Si", 0.3341, 0.5013, 0.5707], ["Si", 0.5003, 0.8335, 0.5709], ["Si", 0.5003, 0.3336, 0.5706], ["Si", 0.6674, 0.6673, 0.571], ["Si", 0.8333, 0.9996, 0.571], ["Si", 0.667, 0.1668, 0.5707], ["Si", 0.8337, 0.5002, 0.571], ["Si", 0.0002, 0.8329, 0.5708], ["Si", 0.0004, 0.3335, 0.5704], ["C", 0.1667, 0.5, 0.5562], ["C", 0.3333, 0.8333, 0.5562], ["C", 0.1667, 1.0, 0.5562], ["C", 0.3333, 0.3333, 0.5562], ["C", 0.5, 0.6667, 0.5562], ["C", 0.5, 0.1667, 0.5562], ["C", 0.6667, 0.5, 0.5562], ["C", 0.8333, 0.8333, 0.5562], ["C", 0.6667, 1.0, 0.5562], ["C", 0.8333, 0.3333, 0.5562], ["C", 0.0, 0.6667, 0.5562], ["C", 0.0, 0.1667, 0.5562], ["Si", 0.1667, 0.5, 0.5128], ["Si", 0.3333, 0.8333, 0.5128], ["Si", 0.1667, 1.0, 0.5128], ["Si", 0.3333, 0.3333, 0.5128], ["Si", 0.5, 0.6667, 0.5128], ["Si", 0.5, 0.1667, 0.5128], ["Si", 0.6667, 0.5, 0.5128], ["Si", 0.8333, 0.8333, 0.5128], ["Si", 0.6667, 1.0, 0.5128], ["Si", 0.8333, 0.3333, 0.5128], ["Si", 0.0, 0.6667, 0.5128], ["Si", 0.0, 0.1667, 0.5128], ["C", 0.1667, 0.6667, 0.4984], ["C", 0.3333, 0.0, 0.4984], ["C", 0.1667, 0.1667, 0.4984], ["C", 0.3333, 0.5, 0.4984], ["C", 0.5, 0.8333, 0.4984], ["C", 0.5, 0.3333, 0.4984], ["C", 0.6667, 0.6667, 0.4984], ["C", 0.8333, 0.0, 0.4984], ["C", 0.6667, 0.1667, 0.4984], ["C", 0.8333, 0.5, 0.4984], ["C", 0.0, 0.8333, 0.4984], ["C", 0.0, 0.3333, 0.4984], ["Si", 0.1667, 0.6667, 0.4551], ["Si", 0.3333, 0.0, 0.4551], ["Si", 0.1667, 0.1667, 0.4551], ["Si", 0.3333, 0.5, 0.4551], ["Si", 0.5, 0.8333, 0.4551], ["Si", 0.5, 0.3333, 0.4551], ["Si", 0.6667, 0.6667, 0.4551], ["Si", 0.8333, 0.0, 0.4551], ["Si", 0.6667, 0.1667, 0.4551], ["Si", 0.8333, 0.5, 0.4551], ["Si", 0.0, 0.8333, 0.4551], ["Si", 0.0, 0.3333, 0.4551], ["C", 1.0, 0.5, 0.4408], ["C", 0.1667, 0.8333, 0.4408], ["C", 0.0, 0.0, 0.4408], ["C", 0.1667, 0.3333, 0.4408], ["C", 0.3333, 0.6667, 0.4408], ["C", 0.3333, 0.1667, 0.4408], ["C", 0.5, 0.5, 0.4408], ["C", 0.6667, 0.8333, 0.4408], ["C", 0.5, 1.0, 0.4408], ["C", 0.6667, 0.3333, 0.4408], ["C", 0.8333, 0.6667, 0.4408], ["C", 0.8333, 0.1667, 0.4408], ["Si", 1.0, 0.5, 0.3974], ["Si", 0.1667, 0.8333, 0.3974], ["Si", 0.0, 0.0, 0.3974], ["Si", 0.1667, 0.3333, 0.3974], ["Si", 0.3333, 0.6667, 0.3974], ["Si", 0.3333, 0.1667, 0.3974], ["Si", 0.5, 0.5, 0.3974], ["Si", 0.6667, 0.8333, 0.3974], ["Si", 0.5, 1.0, 0.3974], ["Si", 0.6667, 0.3333, 0.3974], ["Si", 0.8333, 0.6667, 0.3974], ["Si", 0.8333, 0.1667, 0.3974], ["C", 0.1667, 0.6667, 0.3829], ["C", 0.3333, 0.0, 0.3829], ["C", 0.1667, 0.1667, 0.3829], ["C", 0.3333, 0.5, 0.3829], ["C", 0.5, 0.8333, 0.3829], ["C", 0.5, 0.3333, 0.3829], ["C", 0.6667, 0.6667, 0.3829], ["C", 0.8333, 0.0, 0.3829], ["C", 0.6667, 0.1667, 0.3829], ["C", 0.8333, 0.5, 0.3829], ["C", 0.0, 0.8333, 0.3829], ["C", 0.0, 0.3333, 0.3829], ["H", 0.1667, 0.6667, 0.3584], ["H", 0.3333, 0.0, 0.3584], ["H", 0.1667, 0.1667, 0.3584], ["H", 0.3333, 0.5, 0.3584], ["H", 0.5, 0.8333, 0.3584], ["H", 0.5, 0.3333, 0.3584], ["H", 0.6667, 0.6667, 0.3584], ["H", 0.8333, 0.0, 0.3584], ["H", 0.6667, 0.1667, 0.3584], ["H", 0.8333, 0.5, 0.3584], ["H", 0.0, 0.8333, 0.3584], ["H", 0.0, 0.3333, 0.3584], ["Si", 0.997, 0.497, 0.9994], ["Si", 0.1635, 0.8317, 0.9996], ["Si", 0.0013, 0.0036, 0.9988], ["Si", 0.166, 0.3346, 0.9985], ["Si", 0.3256, 0.6599, 0.9996], ["Si", 0.3289, 0.1642, 0.0012], ["Si", 0.4984, 0.4983, 0.0006], ["Si", 0.6598, 0.8262, 0.9996], ["Si", 0.4951, 0.996, 0.0002], ["Si", 0.6577, 0.3275, 0.0007], ["Si", 0.8346, 0.6695, 0.9999], ["Si", 0.8289, 0.1683, 1.0], ["C", 0.1616, 0.6644, 0.0141], ["C", 0.33, 0.9975, 0.0145], ["C", 0.1646, 0.1675, 0.0144], ["C", 0.332, 0.4989, 0.0144], ["C", 0.4951, 0.8289, 0.0135], ["C", 0.4954, 0.3309, 0.015], ["C", 0.6663, 0.6655, 0.0146], ["C", 0.8292, 0.9986, 0.0126], ["C", 0.6621, 0.1635, 0.0147], ["C", 0.8295, 0.4979, 0.0129], ["C", 0.9998, 0.8355, 0.014], ["C", 0.9975, 0.332, 0.014], ["Si", 0.1655, 0.6661, 0.0575], ["Si", 0.3325, 0.9993, 0.0577], ["Si", 0.1662, 0.1669, 0.0576], ["Si", 0.3329, 0.4996, 0.0575], ["Si", 0.4991, 0.8322, 0.0573], ["Si", 0.499, 0.3328, 0.058], ["Si", 0.6667, 0.6667, 0.0577], ["Si", 0.8327, 0.9997, 0.0571], ["Si", 0.6658, 0.1659, 0.0578], ["Si", 0.8328, 0.4996, 0.0572], ["Si", 0.0003, 0.8341, 0.0575], ["Si", 0.9998, 0.3331, 0.0574], ["C", 0.1667, 0.5, 0.072], ["C", 0.3333, 0.8333, 0.072], ["C", 0.1667, 1.0, 0.072], ["C", 0.3333, 0.3333, 0.072], ["C", 0.5, 0.6667, 0.072], ["C", 0.5, 0.1667, 0.072], ["C", 0.6667, 0.5, 0.072], ["C", 0.8333, 0.8333, 0.072], ["C", 0.6667, 1.0, 0.072], ["C", 0.8333, 0.3333, 0.072], ["C", 0.0, 0.6667, 0.072], ["C", 0.0, 0.1667, 0.072], ["Si", 0.1667, 0.5, 0.1154], ["Si", 0.3333, 0.8333, 0.1154], ["Si", 0.1667, 1.0, 0.1154], ["Si", 0.3333, 0.3333, 0.1154], ["Si", 0.5, 0.6667, 0.1154], ["Si", 0.5, 0.1667, 0.1154], ["Si", 0.6667, 0.5, 0.1154], ["Si", 0.8333, 0.8333, 0.1154], ["Si", 0.6667, 1.0, 0.1154], ["Si", 0.8333, 0.3333, 0.1154], ["Si", 0.0, 0.6667, 0.1154], ["Si", 0.0, 0.1667, 0.1154], ["C", 0.1667, 0.6667, 0.1299], ["C", 0.3333, 0.0, 0.1299], ["C", 0.1667, 0.1667, 0.1299], ["C", 0.3333, 0.5, 0.1299], ["C", 0.5, 0.8333, 0.1299], ["C", 0.5, 0.3333, 0.1299], ["C", 0.6667, 0.6667, 0.1299], ["C", 0.8333, 0.0, 0.1299], ["C", 0.6667, 0.1667, 0.1299], ["C", 0.8333, 0.5, 0.1299], ["C", 0.0, 0.8333, 0.1299], ["C", 0.0, 0.3333, 0.1299], ["Si", 0.1667, 0.6667, 0.1732], ["Si", 0.3333, 0.0, 0.1732], ["Si", 0.1667, 0.1667, 0.1732], ["Si", 0.3333, 0.5, 0.1732], ["Si", 0.5, 0.8333, 0.1732], ["Si", 0.5, 0.3333, 0.1732], ["Si", 0.6667, 0.6667, 0.1732], ["Si", 0.8333, 0.0, 0.1732], ["Si", 0.6667, 0.1667, 0.1732], ["Si", 0.8333, 0.5, 0.1732], ["Si", 0.0, 0.8333, 0.1732], ["Si", 0.0, 0.3333, 0.1732], ["C", 1.0, 0.5, 0.1875], ["C", 0.1667, 0.8333, 0.1875], ["C", 0.0, 0.0, 0.1875], ["C", 0.1667, 0.3333, 0.1875], ["C", 0.3333, 0.6667, 0.1875], ["C", 0.3333, 0.1667, 0.1875], ["C", 0.5, 0.5, 0.1875], ["C", 0.6667, 0.8333, 0.1875], ["C", 0.5, 1.0, 0.1875], ["C", 0.6667, 0.3333, 0.1875], ["C", 0.8333, 0.6667, 0.1875], ["C", 0.8333, 0.1667, 0.1875], ["Si", 1.0, 0.5, 0.2309], ["Si", 0.1667, 0.8333, 0.2309], ["Si", 0.0, 0.0, 0.2309], ["Si", 0.1667, 0.3333, 0.2309], ["Si", 0.3333, 0.6667, 0.2309], ["Si", 0.3333, 0.1667, 0.2309], ["Si", 0.5, 0.5, 0.2309], ["Si", 0.6667, 0.8333, 0.2309], ["Si", 0.5, 1.0, 0.2309], ["Si", 0.6667, 0.3333, 0.2309], ["Si", 0.8333, 0.6667, 0.2309], ["Si", 0.8333, 0.1667, 0.2309], ["C", 0.1667, 0.6667, 0.2454], ["C", 0.3333, 0.0, 0.2454], ["C", 0.1667, 0.1667, 0.2454], ["C", 0.3333, 0.5, 0.2454], ["C", 0.5, 0.8333, 0.2454], ["C", 0.5, 0.3333, 0.2454], ["C", 0.6667, 0.6667, 0.2454], ["C", 0.8333, 0.0, 0.2454], ["C", 0.6667, 0.1667, 0.2454], ["C", 0.8333, 0.5, 0.2454], ["C", 0.0, 0.8333, 0.2454], ["C", 0.0, 0.3333, 0.2454], ["H", 0.1667, 0.6667, 0.2699], ["H", 0.3333, 0.0, 0.2699], ["H", 0.1667, 0.1667, 0.2699], ["H", 0.3333, 0.5, 0.2699], ["H", 0.5, 0.8333, 0.2699], ["H", 0.5, 0.3333, 0.2699], ["H", 0.6667, 0.6667, 0.2699], ["H", 0.8333, 0.0, 0.2699], ["H", 0.6667, 0.1667, 0.2699], ["H", 0.8333, 0.5, 0.2699], ["H", 0.0, 0.8333, 0.2699], ["H", 0.0, 0.3333, 0.2699], ["O", 0.8427, 0.1816, 0.6658], ["N", 0.1533, 0.8984, 0.8379], ["O", 0.2186, 0.4829, 0.7805], ["O", 0.1736, 0.3356, 0.6641], ["O", 0.8468, 0.6872, 0.9621], ["N", 0.9619, 0.4161, 0.8984], ["Mg", 0.843, 0.5119, 0.6972], ["Hf", 0.4774, 0.3822, 0.8696], ["O", 0.0338, 0.6847, 0.7182], ["O", 0.5984, 0.8341, 0.8571], ["O", 0.5395, 0.6896, 0.7274], ["N", 0.0094, 0.0166, 0.9588], ["Hf", 0.4627, 0.1302, 0.9315], ["O", 0.0699, 0.6463, 0.7808], ["N", 0.1702, 0.3417, 0.9596], ["N", 0.6597, 0.9758, 0.7898], ["O", 0.6455, 0.1923, 0.9084], ["Hf", 0.8255, 0.9971, 0.9395], ["O", 0.8472, 0.714, 0.8525], ["Mg", 0.7938, 0.8668, 0.8663], ["Mg", 0.3346, 0.8125, 0.9374], ["O", 0.2907, 0.6633, 0.9035], ["O", 0.5045, 0.5007, 0.6655], ["Hf", 0.1567, 0.4869, 0.9284], ["Mg", 0.2368, 0.8138, 0.8728], ["Hf", 0.3161, 0.0501, 0.8117], ["O", 0.3046, 0.6494, 0.9625], ["Mg", 0.3478, 0.5237, 0.7421], ["O", 0.6549, 0.8255, 0.6669], ["O", 0.7502, 0.5003, 0.915], ["Hf", 0.8677, 0.1285, 0.8058], ["O", 0.6564, 0.3791, 0.8561], ["O", 0.8327, 0.7688, 0.7881], ["O", 0.0229, 0.1631, 0.7205], ["O", 0.4815, 0.989, 0.9625], ["O", 0.3507, 0.1655, 0.666], ["O", 0.1357, 0.9342, 0.7784], ["O", 0.3416, 0.6867, 0.667], ["O", 0.8349, 0.8196, 0.7244], ["Mg", 0.3393, 0.0003, 0.6917], ["Mg", 0.4204, 0.6464, 0.8717], ["Hf", 0.6857, 0.1776, 0.6945], ["O", 0.3256, 0.1592, 0.9632], ["O", 0.9919, 0.4846, 0.9609], ["Mg", 0.1337, 0.5487, 0.816], ["O", 0.4267, 0.5016, 0.8418], ["Hf", 0.9785, 0.7481, 0.8122], ["O", 0.1705, 0.3325, 0.8992], ["O", 0.4008, 0.2626, 0.909], ["O", 0.6639, 0.3327, 0.6671], ["O", 0.1116, 0.3483, 0.833], ["Hf", 0.4821, 0.3442, 0.6939], ["Hf", 0.8104, 0.3519, 0.9324], ["N", 0.8398, 0.6694, 0.6689], ["Mg", 0.0251, 0.4533, 0.7566], ["Hf", 0.8724, 0.5623, 0.8738], ["O", 0.8575, 0.3383, 0.7161], ["Hf", 0.6852, 0.648, 0.7571], ["O", 0.9458, 0.0593, 0.8456], ["O", 0.3057, 0.7045, 0.8395], ["O", 0.8903, 0.3055, 0.785], ["O", 0.0414, 0.7223, 0.8978], ["O", 0.9785, 0.0843, 0.7752], ["Hf", 0.496, 0.8725, 0.8245], ["O", 0.6593, 0.8164, 0.9611], ["Hf", 0.0198, 0.8423, 0.9302], ["O", 0.0076, 0.9951, 0.6653], ["Mg", 0.8351, 0.9993, 0.7386], ["O", 0.1613, 0.831, 0.9614], ["Mg", 0.6627, 0.6724, 0.6911], ["O", 0.3377, 0.3091, 0.7271], ["N", 0.6463, 0.4887, 0.7225], ["O", 0.6688, 0.0183, 0.7224], ["Mg", 0.171, 0.6557, 0.6896], ["O", 0.1096, 0.0233, 0.9041], ["Hf", 0.0344, 0.3208, 0.6947], ["O", 0.3207, 0.2116, 0.845], ["O", 0.8066, 0.2212, 0.843], ["O", 0.8608, 0.0929, 0.9008], ["O", 0.4693, 0.0292, 0.8413], ["O", 0.5146, 0.503, 0.9635], ["Mg", 0.5061, 0.8193, 0.6963], ["O", 0.5462, 0.1783, 0.7842], ["Hf", 0.54, 0.0167, 0.7591], ["Mg", 0.1231, 0.0502, 0.8596], ["O", 0.3609, 0.8933, 0.7853], ["O", 0.952, 0.548, 0.8328], ["O", 0.6411, 0.3067, 0.9632], ["O", 0.0063, 0.4938, 0.6665], ["O", 0.8194, 0.1701, 0.9615], ["Hf", 0.2967, 0.3851, 0.8078], ["O", 0.1718, 0.8373, 0.6668], ["O", 0.5127, 0.0096, 0.6673], ["O", 0.3466, 0.9562, 0.9075], ["O", 0.517, 0.1761, 0.7207], ["N", 0.3081, 0.2177, 0.7846], ["Hf", 0.6591, 0.6185, 0.9324], ["O", 0.1631, 0.4973, 0.7201], ["O", 0.4793, 0.5047, 0.7754], ["O", 0.5295, 0.5649, 0.8966], ["O", 0.3627, 0.8612, 0.7242], ["Hf", 0.201, 0.2059, 0.9317], ["Mg", 0.632, 0.1788, 0.8643], ["Hf", 0.989, 0.8415, 0.6933], ["O", 0.1797, 0.9789, 0.7214], ["Hf", 0.9805, 0.2595, 0.8711], ["O", 0.8155, 0.8183, 0.9132], ["Mg", 0.7757, 0.3722, 0.8095], ["Hf", 0.1549, 0.1192, 0.7504], ["O", 0.7033, 0.4732, 0.7823], ["Hf", 0.1822, 0.8108, 0.751], ["Hf", 0.5196, 0.3325, 0.7616]]}, "definitions": "The barrier for holes is the channel's valence edge less the insulator's, and that for electrons is the insulator's conduction edge less the channel's. By our own rule, the glass's valence edge passes over one filled level for every 20 anions, which in oxides usually puts it 0.2 to 0.7 eV under the highest, and with nitrogen can put it further. Its conduction edge passes over up to as many empty levels that are spread over fewer than ten atoms.", "run_times": ["r²SCAN and HSE06 on the channel's crystal (8 atoms): 8 s on 16 vCPUs (Intel Xeon).", "melt, quench and vibrations of the glass with PET-MAD, 6 runs (109 atoms): 982 to 1,093 s each on 4 vCPUs (Intel Xeon).", "r²SCAN relaxation of the glass in the DFT code, 6 runs (109 atoms): 286 to 895 s each on 16 vCPUs (Intel Xeon).", "levels of the glass in the DFT code, once with HSE06 and twice with dielectric-dependent PBE0, 6 runs (109 atoms): 573 to 1,257 s each on 16 vCPUs (Intel Xeon).", "melt and quench of the insulator on the channel with PET-MAD, 10 runs (280 atoms): 1,103 to 1,906 s each on 16 vCPUs (AMD EPYC, Intel Xeon).", "r²SCAN relaxation of the stack in the DFT code, 10 runs (376 atoms): 201 to 757 s each on 16 vCPUs (Intel Xeon)."]}